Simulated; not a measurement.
{"formula": "AuSn5", "space_group": "Cmmm", "property": "Mössbauer parameters", "of": {"nucleus": "119Sn"}, "method": {"name": "r²SCAN", "program": "dft", "known_error": "In our tests its isomer shifts missed 27 measured ones by 0.12 mm/s on average, and its splittings were typically a quarter off, and too large for tin(II)."}, "notes": ["The parameters are for atoms at rest. Velocities are for the γ ray of 23.87 keV. The splitting has the sign of eQVzz, for the excited level's tabulated quadrupole moment Q of −132 mb (Stone, IAEA, INDC(NDS)-0833, 2021). A site's number counts its element's sites in the structure's order.", "The isomer shift is against CaSnO₃ or SnO₂, from the density at the nucleus by a straight line that is fitted to the measured shifts of 27 sites. How well it ranks similar crystals hasn't been tested.", "Spin–orbit coupling is left out, which can move the gradients at and beside Au and Sn. In our tests it moved some heavy elements' by next to nothing, and Bi's in Bi₂Se₃ by over half.", "Where the asymmetry is near 1, the signs and Vzz's axis say little.", "The remaining notes are on the crystal's structure and ground state.", "r²SCAN puts grey tin, the reference for Sn, about 0.1 eV per atom too far below white tin, the metal (against the real difference in Mehl et al., arXiv:2010.07168). So a metal's formation energy can be about 0.1 eV too high for each Sn atom, as our fit to measured intermetallics also finds, with a wide scatter. That changes its energy above the hull only where elemental Sn is a competing phase."], "caution": "The crystal's structure or ground state is in some doubt; see the notes after the results.", "values": {"sites": {"Sn1": {"isomer_shift_mm_per_s": 3.01, "quadrupole_splitting_mm_per_s": -0.13, "Vzz_1e21_V_per_m2": 1.54, "asymmetry": 0.02, "Vzz_axis": "along c"}, "Sn2": {"isomer_shift_mm_per_s": 2.94, "quadrupole_splitting_mm_per_s": 0.59, "Vzz_1e21_V_per_m2": 6.14, "asymmetry": 0.99}, "Sn3": {"isomer_shift_mm_per_s": 2.73, "quadrupole_splitting_mm_per_s": -0.05, "Vzz_1e21_V_per_m2": 0.56, "asymmetry": 0.52, "Vzz_axis": "along a"}}, "mean_isomer_shift_mm_per_s": 2.87}, "structure": {"cell": {"a": 4.821, "b": 16.087, "c": 3.979}, "sites": [["Au", "2a", 0, 0, 0], ["Sn", "2c", 0.5, 0, 0.5], ["Sn", "4i", 0, 0.3154, 0], ["Sn", "4j", 0, 0.1353, 0.5]], "relaxed_in": "r²SCAN", "starting_structure": "a calculated one from the Alexandria database"}, "ground_state": {"method": "r²SCAN", "program": "dft", "energy_above_hull_meV_per_atom": 229, "magnetic_order": "none"}, "notes_on_the_results": {"notes": ["At Sn1, a coarser mesh of k-points changes the quadrupole splitting by 0.02 mm/s.", "At Sn2 the asymmetry is so near 1 that the quadrupole splitting and Vzz have no sign.", "At Sn3, a coarser mesh of k-points changes the quadrupole splitting by 0.01 mm/s.", "By Löwdin's projections, Sn1's valence shell holds 1.75 s and 2.32 p electrons, of which the p orbital along the axis of Vzz holds 0.81 electrons, and the two across it 0.76 each on average; Sn2's valence shell holds 1.69 s and 2.26 p electrons, of which the p orbital along the axis of Vzz holds 0.71 electrons, and the two across it 0.77 each on average; Sn3's valence shell holds 1.66 s and 2.42 p electrons, of which the p orbital along the axis of Vzz holds 0.78 electrons, and the two across it 0.82 each on average. These counts move charge from anions to cations, so they compare only between sites with like neighbours, and to about 0.03 electron. In our tests an imbalance of under 0.2 electron followed the gradient poorly. In a few test crystals an s electron was worth about +3.6 mm/s of shift, and a p electron −0.4.", "The remaining notes are on the crystal's structure and ground state.", "Started from a learned potential's guess instead, DFT relaxes the crystal into another form, with space group Cmmm and 25.46 Å³ per atom, which is 7 meV per atom lower, and which the energy above the hull doesn't count."]}, "run_times": {"this_property": ["r²SCAN single point with electric field gradients (6 atoms, 2,688 k-points): 19 s on 16 vCPUs (Intel Xeon).", "r²SCAN single point with electric field gradients (6 atoms, 1,200 k-points): 43 s on 4 vCPUs (Intel Xeon).", "r²SCAN single point (6 atoms, 576 k-points): 33 s on 4 vCPUs (Intel Xeon).", "Together these used 10 vCPU-minutes."]}}